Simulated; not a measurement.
{"formula": "Al2O3", "space_group": "R-3c", "property": "point defect", "of": {"defect": "Re on Al's site"}, "method": {"name": "r²SCAN supercell at one k-point, searched from several starting structures in PBEsol, relaxed in VASP, given its energies by single points in our DFT code, corrected for its size, and set against HSE06's band edges, with VASP's changes of energy in a larger supercell of 190 atoms", "program": "VASP 6.6.1 for the supercells' structures, with our DFT code for their energies, our DFT code for the band edges and the permittivity, and pydefect 0.10.1 for the correction", "known_error": "Twenty-nine levels of Ti to Cu, nearly all in tetrahedral semiconductors, were 0.2 eV from measured ones on average, but both in gaps of over 3.5 eV were 0.8 too high; formation energies were 0.5 eV off for Schottky and Frenkel pairs, nearly all in halides, and a like calculation of neutral oxygen vacancies was 0.8 eV off; those tests had no larger supercell and no 4d or 5d guest. All those tests but the oxygen vacancies' had VASP's energies for the supercells, and not our DFT code's. The cells weren't relaxed again in our DFT code, which would usually change the energies only slightly. A capture's relaxation and emission peak are more sensitive to that."}, "notes": ["Charges from +4 to −2 were calculated, in a supercell of 80 atoms whose images lie 9.5 Å apart. There, at one mean-value k-point, away from Γ, VASP relaxed 33 defect structures with PBEsol, and then, with r²SCAN, the best at each charge that the defect held. A relaxation stops, often at its first step in the second functional, once it is predicted to gain under 4 meV more in the first or 8 meV in the second, and that gain is counted. One that runs out of steps may have up to 50 meV left. The size correction (after Kumagai and Oba) uses a static permittivity of 9.3 to 11.3 by axis.", "Where Re has a partly filled d or f shell, its levels are less sure, since r²SCAN misplaces such a shell.", "Spin–orbit coupling is left out, though it is strong in the 5d shell of Re, so any level or spin that involves that shell is less sure.", "The remaining notes are on the crystal's structure and ground state.", "The gap in r²SCAN is typically 20 to 30% too narrow, by our tests."], "caution": "Some of these results are doubtful; see the notes after them.", "structure": {"cell": {"a": 4.759, "c": 12.995}, "sites": [["Al", "12c", 0, 0, 0.1481], ["O", "18e", 0.3064, 0, 0.25]], "relaxed_in": "r²SCAN", "starting_structure": "a measured one from the Crystallography Open Database"}, "values": {"host_band_gap_eV": 8.09, "stable_charges": [4, 3, 2, 1, 0, -1, -2], "transition_levels": [{"charges": "+4/+3", "above_valence_band_eV": 0.87, "below_conduction_band_eV": 7.23}, {"charges": "+3/+2", "above_valence_band_eV": 1.44, "below_conduction_band_eV": 6.65}, {"charges": "+2/+1", "above_valence_band_eV": 2.23, "below_conduction_band_eV": 5.87}, {"charges": "+1/0", "above_valence_band_eV": 4.92, "below_conduction_band_eV": 3.18}, {"charges": "0/-1", "above_valence_band_eV": 6.19, "below_conduction_band_eV": 1.91}, {"charges": "-1/-2", "above_valence_band_eV": 7.21, "below_conduction_band_eV": 0.89}], "formation_energy_with_fermi_level_at_valence_band_top_eV": {"+4": -5.87, "+3": -5.0, "+2": -3.56, "+1": -1.33, "0": 3.59, "-1": 9.78, "-2": 16.98}, "formation_energy_with_fermi_level_in_mid_gap_eV": 2.72, "growth_for_these_energies": {"favours_the_defect": "most", "chemical_potentials_from_elements_at_0_K_eV": {"Re": 0.0, "Al": -4.57}, "in_equilibrium_with": ["elemental Re", "solid ReO₂ from the Materials Project"]}, "unpaired_electrons": {"+4": 0, "+3": 1, "+2": 2, "+1": 3, "0": 2, "-1": 1, "-2": 0}, "capture_of_a_carrier": {"charge_before": 0, "captures": "hole", "zero_phonon_line_eV": 4.92, "relaxation_energy_eV": 1.12, "mean_phonon_energy_meV": 93, "huang_rhys_factor": null, "classical_barrier_to_nonradiative_capture_eV": null, "emission_peak_if_radiative_eV": 3.8, "emission_width_at_300_K_eV": 0.78}}, "ground_state": {"method": "r²SCAN", "program": "our DFT code", "energy_above_hull_meV_per_atom": 0, "magnetic_order": "none"}, "notes_on_the_results": {"notes": ["Aligned by the mean electrostatic potential, HSE06's valence-band top lies 0.89 eV below r²SCAN's, and its conduction-band bottom 0.05 eV above r²SCAN's, whose gap is 7.16 eV with the supercell's settings. Unless it is said below, a deep level stays put while those edges move, so its depth changes by that edge's shift.", "The formation energies and levels are from single points in our DFT code with r²SCAN, at the same k-point, on the structures that VASP relaxed: the perfect cell's and the defect's at charges of +4, +3, +2, +1, 0, −1 and −2. The elements' energies are our DFT code's too, as the chemical potentials are. The structures, the spins, the orbitals that decide which states count, the changes in the larger supercell and the relaxation that follows a capture are VASP's. So are r²SCAN's own gap and band edges above, and the energy by which the perfect crystal traps a carrier, which therefore compares only roughly with the energies here.", "With r²SCAN, VASP also relaxed the states that are stable or nearly so in a larger supercell, of 190 atoms whose images lie 12.7 Å apart, and corrected them likewise. That changed their energies by −0.10 eV at +4, −0.05 eV at +3, 0.00 eV at +2, +0.01 eV at +1, −0.04 eV at 0, −0.09 eV at −1 and −0.24 eV at −2. The results include those changes, while the structures, the relaxation that follows a capture and any other state's energy are the first cell's. Counting from the valence-band top, the first cell alone gave (+4/+3) at 0.82 eV; (+3/+2) at 1.39 eV; (+2/+1) at 2.21 eV; (+1/0) at 4.97 eV; (0/−1) at 6.23 eV; (−1/−2) at 7.36 eV. A still larger cell might move (−1/−2) by up to as much again, either way.", "At a charge of +4, it has 6 O at 1.81 to 1.94 Å, where Al had 6 O at 1.86 to 1.97 Å. At a charge of +3, with one unpaired electron and 80% of the atoms' spin on one Re, it has 6 O at 1.82 to 1.99 Å, where Al had 6 O at 1.86 to 1.97 Å. At a charge of +2, with two unpaired electrons and 84% of the atoms' spin on one Re, it has 6 O at 1.91 to 2.01 Å, where Al had 6 O at 1.86 to 1.97 Å. At a charge of +1, with three unpaired electrons and 87% of the atoms' spin on one Re, it has 6 O at 1.99 to 2.04 Å, where Al had 6 O at 1.86 to 1.97 Å. At a charge of 0, with two unpaired electrons and 89% of the atoms' spin on one Re, it has 6 O at 2.01 to 2.10 Å, where Al had 6 O at 1.86 to 1.97 Å.", "At a charge of 0 the defect can capture a hole from the valence-band top, which frees 4.92 eV. The atoms then move, by 0.9 amu^½ Å in mass-weighted distance, and give 1.12 eV to phonons, so the emission peaks at 3.80 eV. Of that relaxation, 0.49 eV is the correction for the cell's size, mostly for the ions' polarisation beyond it. The motion and its forces are only those within the cell. By the forces that set off that motion, the phonons' mean energy is 93 meV. That makes the band 0.76 eV wide at half its height in the cold, and 0.78 eV at 300 K. The classical barrier to capture and the Huang–Rhys factor are too sensitive to the small forces that were left on the initial structure to be given. Any error in HSE06's gap passes into these energies. Stiff modes rule the phonons' mean energy, so a Huang–Rhys factor made from it would be a lower bound. This isn't the light of a transition within Re's own d or f shells, which wasn't calculated. The hole is taken from its band's edge, though by this method it first traps itself in this crystal, by 0.81 eV, which would lower the zero-phonon line by as much. In our tests in GaN, this method's emission peaks were 0.15 to 0.9 eV too low.", "O₂ is taken as no richer than at 1000 K and 1 bar, and all else is at 0 K. With the Fermi level less than 1.78 eV above the valence-band top its energy is below zero, so it would form until it had pushed the Fermi level back.", "The size correction reaches 3.6 eV in the first supercell, so the energy at a charge of +4 and +3 is less sure. The level (+4/+3) lies inside r²SCAN's own valence band, and would leave the gap if it moved with that edge to HSE06's. By this method, the last hole at a charge of +4 is bound hardly more deeply, if at all, than one that traps itself in the perfect crystal, which gains 0.81 eV with its self-interaction avoided. So it may belong or pass to the host, and that charge may not be stable. Its structure at a charge of −1 and −2 isn't described here, and may differ by bonds that are broken or made. Each charge's spin was chosen at a k-point that splits degenerate levels, and in PBEsol unless another came close there, so a higher one may be the true one. Only the nearest neighbours are listed, so longer bonds may be left out. HSE06 often makes so wide a gap too narrow, by a few tenths of an eV or, in the widest, by over 2 eV, so levels may lie further from one edge or both than is given, and one just inside the true gap may be missed. The edges' error also passes into the formation energies of charged states, and of those with a shallow or localised carrier.", "This defect has settled charges or levels only in r²SCAN, so no other functional confirms them."]}, "run_times": {"this_property": ["Our DFT code, r²SCAN single point, 9 runs: from 6 s (10 atoms, 100 k-points) to 42 s (80 atoms, 1 k-point, spin-polarised, charged cell) on 4 vCPUs (Intel Xeon), summing to 4.1 min.", "Our DFT code, HSE06 single point with band energies (10 atoms, 4×4×4 k-mesh, bands at 1 k-point): 9 s on 16 vCPUs (AMD EPYC).", "Our DFT code, r²SCAN single point with band energies (10 atoms, 6×6×6 k-mesh, bands at 4 k-points): 5 s on 4 vCPUs (Intel Xeon).", "Our DFT code, r²SCAN DFPT Γ-point phonons, permittivity and Born charges with their ground state (10 atoms, 100 k-points, further k-points of its own for the field's response): 9 s on 16 vCPUs (AMD EPYC).", "pydefect, finite-size charge corrections, 39 runs: 1 to 4 s each on 4 vCPUs (AMD EPYC), summing to 89 s.", "Its runs, timed or not, include those on the perfect crystal, and any on an element, but not those behind its hull of competing phases."]}}